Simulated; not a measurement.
{"formula": "Tb3FeGaS7", "space_group": "P6_3", "property": "lattice thermal conductivity", "of": {"temperature_K": 300}, "method": {"name": "the phonons' Boltzmann equation with three-phonon, four-phonon and isotope scattering but none by spins, and wave-like tunnelling between branches, on forces from r²SCAN", "program": "Our DFT code, phono3py 4.13 and FourPhonon 1.3, with our own scripts for the force constants", "known_error": "In our test of r²SCAN near 300 K on 7 crystals with such strongly damped phonons, it was typically a factor of 1.4 from the measured value, and mostly too low. None of those was a metal or a magnet, or held hydrogen."}, "notes": ["The conductivity is a mean over directions, for the perfect lattice as it is at 0 K, whether or not that survives to this temperature.", "The force constants were fitted to the forces in 30 randomly displaced supercells, with Born charges found by perturbation theory in our DFT code with PBEsol+U, on the crystal as relaxed in that, with a U of 3.5 eV on Fe.", "The strongest bonds set the cubic forces' share, which says little of a loosely held atom.", "The carriers' medians are weighted by the heat that each mode carries, and that of the free path needn't be the product of the other two. These medians follow whichever modes still carry the heat, so more scattering can raise them.", "Branches are counted from the lowest at each wavevector.", "The phonons' mesh has 225 wavevectors, and a listed mode's share of the heat is that of all its equivalent wavevectors together. The modes nearest Γ also stand for the longer waves that the mesh misses, so their shares, and those of the lowest frequencies, depend on the mesh.", "Tunnelling between branches is in the conductivity, and is left out of the shares of the heat and of the medians.", "The 4f levels of Tb, which scatter phonons and hold heat in a real crystal, are left out.", "An element's sites are numbered in the order in which the structure lists them.", "The heat capacity and the diffusivity too are the vibrations' alone.", "Wavevectors q are in the reciprocal axes of the conventional cell.", "Our tests of these vibrations against measurement had no crystal with a partly filled 4f shell in the core.", "The remaining notes are on the crystal's structure and ground state.", "Tb is calculated as trivalent, with its 4f electrons held in the core, so their moment and levels are left out. Its PAW file is pslibrary's, regenerated with an added f projector that was set by agreement with VASP.", "r²SCAN can choose the wrong magnetic order, or give one to a crystal that really has none."], "caution": "Some of these results are doubtful; see the notes after them.", "structure": {"cell": {"a": 9.642, "c": 6.147}, "sites": [["Tb", "6c", 0.1547, 0.3772, 0], ["Fe", "2a", 0, 0, 0.3263], ["Ga", "2b", "1/3", "2/3", 0.4248], ["S", "2b", "1/3", "2/3", 0.7899], ["S", "6c", 0.0891, 0.5685, 0.2682], ["S", "6c", 0.1022, 0.2375, 0.5858]], "relaxed_in": "r²SCAN", "starting_structure": "a measured one from the Crystallography Open Database"}, "values": {"conductivity_W_per_m_K": 0.84, "conductivity_by_axis_W_per_m_K": {"a": 0.66, "b": 0.66, "c": 1.2}, "isotopically_pure_conductivity_W_per_m_K": 0.85, "conductivity_in_100_nm_grains_W_per_m_K": 0.7, "conductivity_by_axis_within_one_100_nm_grain_W_per_m_K": {"a": 0.6, "b": 0.6, "c": 0.91}, "frequency_below_which_heat_is_carried_in_100_nm_grains_cm-1": {"50%": 39, "90%": 132}, "percent_of_heat_by_the_lowest_three_branches_in_100_nm_grains": 66, "lattice_thermal_diffusivity_mm2_per_s": 0.46, "isochoric_heat_capacity_MJ_per_m3_K": 1.85, "heat_carriers": {"median_free_path_nm": 14, "median_speed_km_per_s": 2.1, "median_lifetime_ps": 5.8, "percent_of_heat_capacity_that_carries_half_the_heat": 0.31}, "frequency_below_which_heat_is_carried_cm-1": {"50%": 32, "90%": 107}, "percent_of_heat_by_frequency_cm-1": {"0 to 20": 6, "20 to 40": 54, "40 to 60": 18, "60 to 80": 9, "80 to 100": 2, "100 to 120": 2, "120 to 140": 2, "140 to 160": 1, "160 to 180": 1, "over 180": 4}, "percent_of_heat_by_branch": {"1": 14, "2": 26, "3": 34, "4": 2, "5": 2, "6": 2, "7 to 72": 20}, "modes_that_carry_the_most_heat": [{"branch": 3, "at": "q = (0, 0, 1/9)", "equivalent_wavevectors": 2, "frequency_cm-1": 27, "speed_km_per_s": 4.4, "lifetime_ps": 49, "percent_of_heat": 18.1}, {"branch": 3, "at": "q = (1/5, 0, 1/9)", "equivalent_wavevectors": 12, "frequency_cm-1": 41, "speed_km_per_s": 3.5, "lifetime_ps": 5.9, "percent_of_heat": 8.7}, {"branch": 2, "at": "q = (1/5, 0, 0)", "equivalent_wavevectors": 6, "frequency_cm-1": 20, "speed_km_per_s": 2.5, "lifetime_ps": 14, "percent_of_heat": 6.8}, {"branch": 3, "at": "q = (1/5, 0, 0)", "equivalent_wavevectors": 6, "frequency_cm-1": 31, "speed_km_per_s": 3.5, "lifetime_ps": 6.1, "percent_of_heat": 5.6}, {"branch": 2, "at": "q = (1/5, 0, 1/9)", "equivalent_wavevectors": 12, "frequency_cm-1": 23, "speed_km_per_s": 2.1, "lifetime_ps": 9.6, "percent_of_heat": 5.3}, {"branch": 1, "at": "q = (1/5, 0, 1/9)", "equivalent_wavevectors": 12, "frequency_cm-1": 21, "speed_km_per_s": 2.0, "lifetime_ps": 5.6, "percent_of_heat": 2.8}, {"branch": 1, "at": "q = (0, 0, 1/9)", "equivalent_wavevectors": 2, "frequency_cm-1": 13, "speed_km_per_s": 2.4, "lifetime_ps": 21, "percent_of_heat": 2.3}, {"branch": 2, "at": "q = (0, 0, 1/9)", "equivalent_wavevectors": 2, "frequency_cm-1": 15, "speed_km_per_s": 2.3, "lifetime_ps": 20, "percent_of_heat": 2.1}], "heat_capacity_weighted_anharmonic_linewidth_percent_of_frequency": 5.5, "cubic_forces_at_classical_thermal_displacements_percent_of_harmonic": 18, "four_phonon_percent_of_heat_carrying_phonons_scattering": 12, "tunnelling_percent_of_conductivity": 31}, "ground_state": {"method": "r²SCAN", "program": "our DFT code", "energy_above_hull_meV_per_atom": 12, "magnetic_order_without_4f_moments": "antiferromagnetic", "kind_of_order_is_decided_in_this_method": false}, "notes_on_the_results": {"notes": ["The forces are those of the antiferromagnetic state that was calculated, at 0 K. Its spins then have less symmetry than the crystal, so the fit averages the force constants over their domains, and misses the harmonic forces by 2.5%. Heat that the spins carry is left out, and so is their scattering of phonons. That scattering would lower the lattice's part, above all where the spins are disordered. In our test at 300 K, MnF₂, MnO and MnTe, and NiO and Fe₂O₃ with a U, came out at 0.7 to 1.4 times their measured conductivities, but Cr₂O₃ at 3.4 times.", "The conductivity would be 11% higher without four-phonon scattering, and unchanged in the relaxation-time approximation.", "Our own correction for the longest sound waves, which phono3py's mesh samples poorly, gives 13% of the conductivity.", "The grains' walls are taken to scatter every phonon. The conductivity in grains includes 0.26 W/(m K) of tunnelling, which was calculated again with the walls' scattering added to the modes' widths. The values by axis within one grain include tunnelling.", "Tunnelling isn't calculated again for the mean values without four-phonon scattering and with one isotope of each element, but is held at 0.26 W/(m K).", "By the fitted force constants, the lowest optical mode at Γ is 47 cm⁻¹, moving the atoms mostly perpendicular to c, with 89% of its kinetic energy on Tb and 11% on S; and the lowest mode of the waves that double the cell, at M, is 34 cm⁻¹, moving the atoms mostly perpendicular to c, with 70% of its kinetic energy on Tb and 20% on S (11% on S2). Under 40 cm⁻¹ the fit can be off by tens of cm⁻¹, and can hide a weak instability. A mode can be low because its atoms are heavy, so these shares needn't show which atom is held most loosely.", "At 300 K its phonons are strongly damped. Heat then also shifts their frequencies, which is left out, and can change the value by a third or more.", "A separate calculation of its harmonic spectrum, by frozen waves, found no imaginary mode at its own wavevectors.", "The remaining notes are on the crystal's structure and ground state.", "The magnetic order is undecided, since the states that were compared may fill their orbitals differently.", "A distortion to a lower symmetry strains the crystal by up to 0.5% and shifts atoms by up to 0.04 Å, which is averaged out in the structure that is given.", "Without a U, the gap in r²SCAN of a compound with moments on an open d shell can be several times too narrow."]}, "run_times": {"this_property": ["Drawing of randomly displaced supercells: 4 s on 4 vCPUs (AMD EPYC).", "Our DFT code, r²SCAN single point, 33 runs (spin-polarised): from 1.8 min (144 atoms, 2 k-points) to 63 min (240 atoms, 2×2×2 k-mesh) on 16 vCPUs, summing to 4.1 h.", "Our DFT code, r²SCAN single point (240 atoms, 2×2×2 k-mesh, spin-polarised): 25 min on 32 vCPUs (Intel Xeon).", "Our DFT code, PBEsol+U single point, 4 runs (spin-polarised): from 91 s (24 atoms, 90 k-points) to 5.6 min (48 atoms, 48 k-points) on 16 vCPUs (AMD EPYC), summing to 11 min.", "Our DFT code, PBEsol+U search for the lowest filling of the orbitals (48 atoms, 4 k-points, spin-polarised, light settings): 1.8 min on 16 vCPUs (AMD EPYC).", "Our DFT code, PBEsol+U relaxation (48 atoms, 12 k-points, spin-polarised, 8 steps): 10 min on 16 vCPUs (AMD EPYC).", "Our DFT code, PBEsol+U single point with band energies, 6 runs (24 atoms, 90 k-points, spin-polarised): from 89 s (bands at 15 k-points) to 2.6 min (bands at 108 k-points) on 16 vCPUs (AMD EPYC), summing to 13 min.", "Our DFT code, PBEsol+U DFPT permittivity and Born charges with their ground state (24 atoms, 36 k-points, 288-point k-mesh for the field's response in a reduced basis, spin-polarised): 17 min on 32 vCPUs (Intel Xeon).", "phono3py and FourPhonon, phonon Boltzmann transport with three-phonon scattering and randomly sampled four-phonon processes, after a fit of force constants to given forces (24 atoms, 225 three-phonon q-points): 3.2 min on 16 vCPUs (AMD EPYC).", "Together these used 98 vCPU-hours."]}}